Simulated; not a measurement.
{"formula": "La3BeSbS7", "space_group": "P6_3", "property": "phonon spectrum", "method": {"name": "harmonic phonons by finite displacements in r²SCAN", "program": "The DFT code for the forces and phonopy 4.13 for the interpolation, with our own scripts for the force constants and sums", "known_error": "In our tests of r²SCAN on insulators without moments, the highest optical frequency at Γ, without any longitudinal shift, was typically 1.3% from the measured one (91 crystals) and the entropy at 298 K 1.2% (62), with nine in ten within about 6 and 4%, but one soft polar mode was 30% too low."}, "notes": ["The force constants are from frozen waves at 4 distinct wavevectors, on a superlattice that is at least 12 Å across.", "The LO–TO splitting is from Born charges and ε∞ found by perturbation theory with r²SCAN.", "The optical frequencies at Γ are without the shift of the longitudinal modes.", "The sums over the modes are given whether or not the crystal survives to each temperature, and leave out anharmonicity and thermal expansion.", "An instability between the calculated wavevectors could be missed, as could a weak one to a uniform strain.", "The Debye temperature is that of a Debye spectrum with the same mean frequency, and can lie far from the usual one, which rests on the sound waves.", "The dispersion's lines are in the reciprocal axes of the conventional cell, and run from Γ up to the wave that doubles the primitive cell. A point with * is interpolated, which is least sure for the lowest branches, and can make a real mode imaginary. At ζ = 0 the longitudinal modes have their shift for that direction.", "The values leave out spin–orbit coupling.", "The remaining notes are on the crystal's structure and ground state.", "The gap in r²SCAN is typically 20 to 30% too narrow, by our tests."], "structure": {"cell": {"a": 10.232, "c": 6.36}, "sites": [["La", "6c", 0.143, 0.3977, 0], ["Be", "2b", "1/3", "2/3", 0.4124], ["Sb", "2a", 0, 0, 0.2383], ["S", "2b", "1/3", "2/3", 0.7576], ["S", "6c", 0.0973, 0.2521, 0.5632], ["S", "6c", 0.1142, 0.5917, 0.2822]], "relaxed_in": "r²SCAN", "starting_structure": "a calculated one from the Materials Project"}, "values": {"has_imaginary_modes": false, "highest_frequency_cm-1": 478, "optical_frequencies_at_gamma_cm-1": [54, 61, 66, 67, 67, 75, 75, 77, 77, 80, 80, 86, 92, 92, 109, 109, 111, 111, 118, 128, 136, 148, 148, 152, 152, 152, 156, 161, 161, 165, 166, 166, 169, 181, 182, 182, 191, 191, 195, 195, 198, 198, 207, 208, 212, 215, 215, 221, 221, 258, 258, 265, 265, 278, 281, 281, 287, 292, 301, 307, 310, 316, 316, 432, 443, 456, 456, 473, 473], "highest_longitudinal_frequency_at_gamma_cm-1": 475, "frequencies_at_zone_boundary_cm-1": {"M": [40, 41, 45, 51, 58, 59, 64, 67, 71, 72, 76, 76, 78, 86, 89, 93, 94, 95, 100, 108, 113, 116, 133, 138, 138, 148, 150, 154, 156, 158, 161, 166, 168, 170, 172, 179, 180, 182, 185, 191, 193, 196, 197, 199, 201, 208, 210, 210, 214, 218, 221, 225, 259, 260, 266, 274, 282, 285, 291, 293, 298, 305, 307, 307, 310, 315, 436, 439, 457, 468, 474, 478], "A": [41, 41, 50, 50, 64, 64, 68, 68, 71, 71, 78, 78, 84, 84, 89, 89, 107, 107, 109, 109, 112, 112, 122, 122, 148, 148, 150, 150, 150, 150, 163, 163, 166, 166, 178, 178, 183, 183, 184, 184, 195, 195, 199, 199, 199, 199, 219, 219, 221, 221, 223, 223, 266, 266, 271, 271, 276, 276, 288, 288, 294, 294, 304, 304, 314, 314, 462, 462, 465, 465, 465, 465], "L": [46, 46, 49, 49, 58, 58, 64, 64, 68, 68, 75, 75, 88, 88, 95, 95, 105, 105, 107, 107, 113, 113, 122, 122, 144, 144, 151, 151, 157, 157, 164, 164, 168, 168, 171, 171, 184, 184, 188, 188, 193, 193, 198, 198, 200, 200, 215, 215, 222, 222, 229, 229, 262, 262, 270, 270, 276, 276, 289, 289, 295, 295, 304, 304, 313, 313, 456, 456, 466, 466, 470, 470]}, "dispersion_cm-1": {"(ζ, 0, 0)": {"ζ = 0": [0, 0, 0, 54, 61, 66, 67, 67, 75, 75, 77, 77, 80, 81, 86, 92, 92, 109, 109, 111, 111, 118, 128, 136, 148, 151, 152, 152, 156, 161, 161, 165, 165, 166, 169, 181, 182, 182, 183, 191, 195, 195, 198, 198, 204, 207, 208, 212, 215, 215, 221, 227, 258, 258, 265, 278, 281, 281, 287, 292, 295, 301, 307, 310, 316, 317, 432, 443, 456, 473, 473, 475], "ζ = 1/4*": [23, 25, 38, 53, 60, 63, 65, 66, 69, 72, 75, 75, 84, 86, 88, 91, 94, 101, 103, 112, 114, 116, 130, 135, 145, 149, 151, 154, 156, 158, 160, 165, 166, 169, 172, 177, 181, 184, 187, 190, 194, 196, 197, 199, 203, 208, 208, 211, 214, 217, 220, 226, 258, 261, 263, 277, 280, 283, 290, 291, 299, 300, 307, 309, 315, 316, 433, 442, 456, 470, 474, 477], "ζ = 1/2": [40, 41, 45, 51, 58, 59, 64, 67, 71, 72, 76, 76, 78, 86, 89, 93, 94, 95, 100, 108, 113, 116, 133, 138, 138, 148, 150, 154, 156, 158, 161, 166, 168, 170, 172, 179, 180, 182, 185, 191, 193, 196, 197, 199, 201, 208, 210, 210, 214, 218, 221, 225, 259, 260, 266, 274, 282, 285, 291, 293, 298, 305, 307, 307, 310, 315, 436, 439, 457, 468, 474, 478]}, "(ζ, ζ, 0)": {"ζ = 0": [0, 0, 0, 54, 61, 66, 67, 67, 75, 75, 77, 77, 80, 81, 86, 92, 92, 109, 109, 111, 111, 118, 128, 136, 148, 151, 152, 152, 156, 161, 161, 165, 165, 166, 169, 181, 182, 182, 183, 191, 195, 195, 198, 198, 204, 207, 208, 212, 215, 215, 221, 227, 258, 258, 265, 278, 281, 281, 287, 292, 295, 301, 307, 310, 316, 317, 432, 443, 456, 473, 473, 475], "ζ = 1/3*": [43, 46, 48, 48, 56, 56, 64, 64, 68, 76, 76, 81, 85, 85, 85, 93, 93, 94, 104, 104, 112, 116, 136, 136, 136, 145, 152, 152, 157, 157, 162, 168, 168, 168, 175, 179, 179, 185, 185, 188, 195, 196, 196, 201, 201, 204, 211, 211, 217, 220, 220, 223, 259, 259, 265, 280, 280, 290, 290, 290, 301, 301, 304, 307, 313, 313, 437, 437, 457, 470, 470, 478], "ζ = 1/2": [40, 41, 45, 51, 58, 59, 64, 67, 71, 72, 76, 76, 78, 86, 89, 93, 94, 95, 100, 108, 113, 116, 133, 138, 138, 148, 150, 154, 156, 158, 161, 166, 168, 170, 172, 179, 180, 182, 185, 191, 193, 196, 197, 199, 201, 208, 210, 210, 214, 218, 221, 225, 259, 260, 266, 274, 282, 285, 291, 293, 298, 305, 307, 307, 310, 315, 436, 439, 457, 468, 474, 478]}, "(0, 0, ζ)": {"ζ = 0": [0, 0, 0, 54, 61, 66, 67, 67, 75, 75, 77, 77, 80, 80, 86, 92, 92, 109, 109, 111, 111, 118, 131, 136, 148, 148, 152, 152, 156, 157, 161, 161, 166, 166, 166, 181, 182, 182, 191, 191, 195, 195, 197, 198, 198, 208, 212, 215, 215, 221, 221, 248, 258, 258, 265, 265, 280, 281, 281, 287, 295, 307, 310, 313, 316, 316, 443, 456, 456, 459, 473, 473], "ζ = 1/4*": [31, 34, 43, 56, 59, 60, 66, 67, 71, 76, 76, 79, 82, 83, 86, 91, 92, 106, 110, 110, 113, 114, 132, 135, 146, 147, 149, 150, 154, 154, 160, 161, 167, 168, 170, 181, 182, 182, 187, 190, 193, 196, 196, 200, 200, 206, 211, 216, 217, 222, 224, 237, 262, 265, 267, 267, 279, 279, 281, 283, 299, 305, 306, 311, 313, 313, 452, 459, 459, 462, 471, 471], "ζ = 1/2": [41, 41, 50, 50, 64, 64, 68, 68, 71, 71, 78, 78, 84, 84, 89, 89, 107, 107, 109, 109, 112, 112, 122, 122, 148, 148, 150, 150, 150, 150, 163, 163, 166, 166, 178, 178, 183, 183, 184, 184, 195, 195, 199, 199, 199, 199, 219, 219, 221, 221, 223, 223, 266, 266, 271, 271, 276, 276, 288, 288, 294, 294, 304, 304, 314, 314, 462, 462, 465, 465, 465, 465]}}, "density_of_states": {"bin_width_cm-1": 25, "percent_of_modes": [0, 4, 11, 9, 7, 6, 13, 12, 9, 2, 6, 7, 7, 0, 0, 0, 0, 2, 6, 0]}, "mean_frequency_cm-1": 194, "mean_frequency_by_element_cm-1": {"La": 100, "Be": 426, "Sb": 126, "S": 210}, "debye_temperature_of_the_mean_frequency_K": 371, "widest_gap_cm-1": 115, "branch_groups": [{"branches": 52, "range_cm-1": [0, 248], "kinetic_energy_percent": {"S": 55, "La": 34}}, {"branches": 14, "range_cm-1": [257, 317], "kinetic_energy_percent": {"S": 90}}, {"branches": 6, "range_cm-1": [432, 478], "kinetic_energy_percent": {"Be": 87, "S": 12}}], "zero_point_energy_meV_per_atom": 36.0, "vibrational_free_energy_meV_per_atom": {"50 K": 35, "100 K": 31, "200 K": 13, "298 K": -15, "600 K": -145, "1000 K": -376}, "vibrational_entropy_J_per_K_mol_atoms": {"50 K": 3.8, "100 K": 11.1, "200 K": 23.5, "298 K": 32.3, "600 K": 48.9, "1000 K": 61.4}, "isochoric_heat_capacity_J_per_K_mol_atoms": {"50 K": 6.9, "100 K": 14.4, "200 K": 20.8, "298 K": 22.8, "600 K": 24.4, "1000 K": 24.7}, "isochoric_specific_heat_at_298_K_J_per_g_K": 0.355, "mean_on_site_force_constant_N_per_m": {"La": 104, "Be": 101, "Sb": 160, "S": 94}, "rms_displacement_along_one_axis_at_298_K_Å": {"La": 0.104, "Be": 0.108, "Sb": 0.102, "S": 0.107}, "rms_displacement_along_one_axis_at_0_K_Å": {"La": 0.039, "Be": 0.072, "Sb": 0.039, "S": 0.055}, "rms_displacement_by_axis_at_298_K_Å": {"La": {"c": 0.114, "perpendicular to c": 0.099}, "Be": {"c": 0.106, "perpendicular to c": 0.11}, "Sb": {"c": 0.103, "perpendicular to c": 0.101}, "S": {"c": 0.11, "perpendicular to c": 0.105}}}, "ground_state": {"method": "r²SCAN", "program": "dft", "energy_above_hull_meV_per_atom": 96, "magnetic_order": "none"}, "notes_on_the_results": {"notes": ["The zone's boundary is listed only where a wave doubles the cell. The softest mode there has 58% of its kinetic energy on La, 22% on S and 20% on Sb, and moves the atoms mostly perpendicular to c. La moves furthest."]}, "run_times": {"this_property": ["r²SCAN single point (24 atoms, 72 k-points): 68 s on 4 vCPUs (Intel Xeon).", "r²SCAN single point, 108 runs: from 27 s (24 atoms, 72 k-points) to 2.7 min (48 atoms, 36 k-points) on 16 vCPUs, summing to 2.5 h.", "r²SCAN DFPT permittivity and Born charges with their ground state (24 atoms, 45 k-points, further k-points of its own for the field's response): 60 s on 16 vCPUs (Intel Xeon).", "phonopy, phonon spectrum and thermal properties from given force constants (24 atoms): 5 s on 4 vCPUs (AMD EPYC).", "phonopy, phonon density of states from given force constants (24 atoms): 3 s on 4 vCPUs (AMD EPYC).", "phonopy, phonon dispersion from given force constants (24 atoms): 2 s on 4 vCPUs (AMD EPYC).", "Together these used 40 vCPU-hours."]}}